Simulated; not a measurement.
{"formula": "MgZn2As2", "space_group": "P-3m1", "property": "Bader charges", "method": {"name": "r²SCAN, with Bader's analysis of the density", "program": "our DFT code", "known_error": "In our tests on over 100 crystals, our DFT code's and VASP's mean charges of an element differed by 0.01 e in the median, and by about 0.3 e at most, in perchlorates, where our DFT code's match a calculation with all the electrons."}, "notes": ["A Bader charge is not an oxidation state: in a salt it's usually smaller, and in an alloy it also counts how the atoms share the space.", "Our own script averages the atoms' charges, and gives any maximum of the density on a bond between two like atoms of a non-metal or metalloid to those atoms."], "caution": "The crystal's structure or ground state is in some doubt; see the notes after the results.", "values": {"mean_charges_e": {"Mg": 1.66, "Zn": 0.58, "As": -1.41}, "mean_basin_volumes_Å3": {"Mg": 6.6, "Zn": 14.3, "As": 29.9}}, "structure": {"cell": {"a": 4.05, "c": 6.688}, "sites": [["Mg", "1a", 0, 0, 0], ["Zn", "2d", "1/3", "2/3", 0.3732], ["As", "2d", "1/3", "2/3", 0.7605]], "relaxed_in": "r²SCAN", "starting_structure": "a calculated one, made by putting other elements into a structure from the Materials Project or the Crystallography Open Database and relaxing it with the learned potential PET-OMat"}, "ground_state": {"method": "r²SCAN", "program": "our DFT code", "energy_above_hull_meV_per_atom": 0, "magnetic_order": "none"}, "notes_on_the_results": {"notes": ["The remaining notes are on the crystal's structure and ground state.", "In r²SCAN, a gap as narrow as this crystal's is often half the real one, or less."]}, "run_times": {"this_property": ["Our DFT code, r²SCAN single point with Bader charges (5 atoms, 450 k-points): 10 s on 4 vCPUs (AMD EPYC)."]}}